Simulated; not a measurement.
{"formula": "Mg2NbIn4", "space_group": "I4/mmm", "property": "relaxed structure and formation energy", "method": {"name": "r²SCAN", "program": "dft", "known_error": "On alloys and other crystals with few anions or none in our tests, it missed measured formation enthalpies by 0.05 eV per atom and volumes by 1.5% on average. Its competing phases and elements may have used any of our builds. Put on one zero, their energies agreed within 0.13 meV per atom in nine of ten, but about one magnetic run in fifty ended in another state."}, "notes": ["A learned potential took the relaxation's first steps, and DFT finished it. No distortion of lower symmetry was looked for, except any that an order of spins or orbitals brings, so the crystal may be unstable against one.", "The hull is built from a list of measured and predicted phases of these elements, in the same method. Most of those were relaxed by a learned potential and then loosely by DFT, which in a few left the potential's cell as it was.", "In our tests the cohesive energies of 22 transition metals missed by 0.4 eV per atom on average, and a compound carries its elements' errors in proportion.", "The states at the Fermi level are averaged over about 0.1 eV.", "The formation energy is relative to hcp Mg, bcc Nb and tetragonal In.", "Our list of phases has no other structure of this formula, so none was compared."], "structure": {"cell": {"a": 6.175, "c": 8.322}, "sites": [["Mg", "4c", 0, 0.5, 0], ["Nb", "2a", 0, 0, 0], ["In", "8f", 0.25, 0.25, 0.25]], "relaxed_in": "r²SCAN", "before_relaxation": {"source": "a calculated one from the Alexandria database", "space_group": "I4/mmm", "cell": {"a": 6.235, "c": 8.353}, "sites": [["Mg", "4c", 0, 0.5, 0], ["Nb", "2a", 0, 0, 0], ["In", "8f", 0.25, 0.25, 0.25]]}}, "values": {"formation_energy_eV_per_atom": -0.088, "energy_above_hull_meV_per_atom": 46, "cohesive_energy_eV_per_atom": 2.87, "band_gap_eV": 0.0, "states_at_fermi_level_per_eV_per_atom": 0.46, "unenhanced_sommerfeld_coefficient_mJ_per_K2_per_mol_of_atoms": 1.08, "density_g_per_cm3": 6.29, "volume_Å3_per_atom": 22.67, "magnetic_order": "none", "dimensions_of_bonding": 3, "is_polar": false, "nearest_neighbours_Å": {"Mg–In": 3.02, "Nb–In": 3.02}, "neighbours": {"Mg": "8 In at 3.02 Å and 2 Nb at 3.09 Å", "Nb": "8 In at 3.02 Å and 4 Mg at 3.09 Å [cuboctahedron]", "In": "2 Nb at 3.02 Å, 4 Mg at 3.02 Å and 4 In at 3.09 Å"}, "lowest_mixture_of_other_formulas": [{"formula": "Nb2In5", "space_group": "P4/mbm", "share_of_atoms": 0.5, "formation_energy_eV_per_atom": -0.135, "structure_is_by_analogy": true}, {"formula": "MgIn", "space_group": "P4/mmm", "share_of_atoms": 0.286, "formation_energy_eV_per_atom": -0.136, "structure_is_from": "the Materials Project"}, {"formula": "Mg2In", "space_group": "P-62m", "share_of_atoms": 0.214, "formation_energy_eV_per_atom": -0.13, "structure_is_from": "the Materials Project"}], "energy_above_that_mixture_meV_per_atom": 46}, "notes_on_the_results": {"notes": ["No lower state came from starting with parallel or opposed spins."]}, "run_times": {"relaxation_and_ground_state": ["The learned potential PET-MAD, first guess at the structure, which DFT may not use (7 atoms): 12 s on 4 vCPUs (Intel Xeon).", "r²SCAN single point, 7 runs: from 6 s (7 atoms, 192 k-points, light settings) to 16 s (14 atoms, 96 k-points, spin-polarised, light settings) on 4 vCPUs (AMD EPYC), summing to 80 s.", "r²SCAN relaxation (7 atoms, 6×6×6 k-mesh, 5 steps): 16 s on 4 vCPUs (AMD EPYC).", "r²SCAN single point with band energies (7 atoms, 7×7×7 k-mesh, bands at 145 k-points): 19 s on 4 vCPUs (AMD EPYC).", "Together these used 8.5 vCPU-minutes."]}}